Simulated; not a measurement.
{"formula": "CmHP4O12", "space_group": "P-1", "property": "relaxed structure and formation energy", "method": {"name": "r²SCAN", "program": "dft", "known_error": "On compounds of Pa to Cm in our tests, with or without rVV10, it missed over 50 measured formation enthalpies by 0.07 to 0.08 eV per atom and 147 volumes by 2.2% on average."}, "notes": ["DFT took every step of the relaxation. No distortion of lower symmetry was looked for, except any that an order of spins or orbitals brings, so the crystal may be unstable against one.", "The values with spin–orbit coupling rest on a further run, with no atom moved and the spins started along c. All the others leave it out. With Pa to Cm we haven't tested the coupling's effect on the formation energy against measurement, and it can differ much between functionals and between programs.", "The hull is built from a list of measured and predicted phases of these elements, in the same method. Most of those were relaxed by a learned potential and then loosely by DFT, which in a few left the potential's cell as it was.", "In our tests the cohesive energies of Th to Cm missed by up to 1 eV per atom.", "The density takes Cm's mass number as 247.", "A label such as P1 counts that element's sites, in the structure's order.", "Our list of phases has no other structure of this formula, so none was compared.", "Nearly all the compounds of Cm from which the hull is built are copies of like elements' compounds, so a missing competing phase is likelier than usual.", "Curium has no stable isotope, so this crystal is radioactive.", "The gap in r²SCAN is typically 20 to 30% too narrow, by our tests.", "With spin–orbit coupling a gap in r²SCAN is usually too narrow, so it needn't be nearer the real one than the gap without.", "r²SCAN can choose the wrong magnetic order, or give one to a crystal that really has none."], "caution": "Some of these results are doubtful; see the notes after them.", "structure": {"cell": {"a": 7.174, "b": 8.647, "c": 8.912, "alpha": 98.97, "beta": 112.26, "gamma": 106.77}, "sites": [["Cm", "2i", 0.0915, 0.2639, 0.2584], ["H", "2i", 0.4864, 0.8601, 0.7498], ["P", "2i", 0.074, 0.3809, 0.6585], ["P", "2i", 0.2111, 0.1895, 0.8936], ["P", "2i", 0.3859, 0.7137, 0.4193], ["P", "2i", 0.4266, 0.872, 0.155], ["O", "2i", 0.0544, 0.0258, 0.7615], ["O", "2i", 0.1003, 0.5617, 0.6975], ["O", "2i", 0.1665, 0.3463, 0.8388], ["O", "2i", 0.1679, 0.3156, 0.5519], ["O", "2i", 0.1791, 0.7415, 0.4269], ["O", "2i", 0.1948, 0.805, 0.0308], ["O", "2i", 0.2403, 0.2131, 0.0703], ["O", "2i", 0.3218, 0.5434, 0.3049], ["O", "2i", 0.441, 0.9382, 0.8096], ["O", "2i", 0.4427, 0.2313, 0.4013], ["O", "2i", 0.4502, 0.2273, 0.9029], ["O", "2i", 0.4636, 0.8574, 0.3373]], "relaxed_in": "r²SCAN", "before_relaxation": {"source": "a guess, made by putting other elements into another crystal's structure, with its cell estimated from like compounds, by learned potentials and a fit to DFT's volumes", "space_group": "P-1", "cell": {"a": 7.165, "b": 8.597, "c": 8.893, "alpha": 99.19, "beta": 112.24, "gamma": 106.64}, "sites": [["Cm", "2i", 0.0917, 0.2621, 0.259], ["H", "2i", 0.4888, 0.8619, 0.7412], ["P", "2i", 0.0778, 0.3844, 0.6595], ["P", "2i", 0.2107, 0.1899, 0.8932], ["P", "2i", 0.3803, 0.7095, 0.4191], ["P", "2i", 0.4233, 0.8683, 0.154], ["O", "2i", 0.056, 0.0249, 0.7595], ["O", "2i", 0.1013, 0.5661, 0.6991], ["O", "2i", 0.1703, 0.3496, 0.8404], ["O", "2i", 0.1729, 0.3202, 0.5523], ["O", "2i", 0.1749, 0.7411, 0.4262], ["O", "2i", 0.1912, 0.7985, 0.0291], ["O", "2i", 0.2331, 0.2119, 0.0684], ["O", "2i", 0.3143, 0.5377, 0.3048], ["O", "2i", 0.4468, 0.9406, 0.8076], ["O", "2i", 0.4482, 0.235, 0.4006], ["O", "2i", 0.4517, 0.2293, 0.9058], ["O", "2i", 0.4623, 0.8524, 0.3375]]}}, "values": {"formation_energy_eV_per_atom": -2.457, "energy_above_hull_meV_per_atom": 0, "cohesive_energy_eV_per_atom": 5.44, "band_gap_eV": 4.7, "gap_is_direct": false, "least_direct_gap_eV": 5.49, "density_g_per_cm3": 4.01, "volume_Å3_per_atom": 12.98, "magnetic_order": "ferromagnetic", "kind_of_order_is_decided_in_this_method": false, "net_moment_μB_per_formula_unit": 7.0, "formation_energy_with_spin_orbit_eV_per_atom": -2.451, "band_gap_with_spin_orbit_eV": 3.9, "dimensions_of_bonding": 3, "is_polar": false, "nearest_neighbours_Å": {"H–O": 1.0, "P–O": 1.47, "Cm–O": 2.35}, "neighbours": {"Cm": "7 O at 2.35 to 2.48 Å", "H": "1 O at 1.00 Å, facing 1 O at 1.77 Å (O–H···O 160°)", "P1, P2, P3 and P4": "4 O at 1.47 to 1.62 Å", "O1, O2, O4, O6, O7, O8 and O10": "1 P at 1.47 to 1.49 Å and 1 Cm at 2.35 to 2.48 Å", "O3, O5, O11 and O12": "2 P at 1.56 to 1.62 Å (132 to 138° apart)", "O9": "1 H at 1.00 Å and 1 P at 1.55 Å"}, "lowest_mixture_of_other_formulas": [{"formula": "CmP3O9", "space_group": "C222_1", "share_of_atoms": 0.481, "formation_energy_eV_per_atom": -2.666, "structure_is_by_analogy": true}, {"formula": "CmP5O14", "space_group": "P2_1/c", "share_of_atoms": 0.37, "formation_energy_eV_per_atom": -2.503, "structure_is_by_analogy": true}, {"formula": "H3PO4", "space_group": "P2_1/c", "share_of_atoms": 0.148, "formation_energy_eV_per_atom": -1.61, "structure_is_from": "the Materials Project"}], "energy_above_that_mixture_meV_per_atom": -7}, "notes_on_the_results": {"notes": ["The lowest orders that were compared lie within 1 meV per magnetic atom of each other, so in this method the crystal would order only below about 10 K, if at all, unless other pairs of spins couple more strongly.", "Through its 7 O, Cm shares corners with 7 P. Through their 4 O, P1 to P3 each share corners with 2 Cm and 2 P (P–O–P 132 to 138°). Through its 4 O, P4 shares corners with 1 Cm and 2 P (P–O–P 138°).", "The formation energy is relative to antiferromagnetic distorted double hcp Cm, H₂ molecules, black P (measured enthalpies usually start from red P or else from white P, which lies higher) and O₂ molecules.", "The relaxed crystal is itself among the listed phases, one built by analogy with a form of SmHP₄O₁₂.", "The magnetic order is undecided, since the lowest states are too close to rank with confidence.", "The gap depends on the order: in r²SCAN and on the same k-points, another state, with opposed spins and no net moment, has a gap that is 0.08 eV wider.", "The band gap runs from the top of the valence bands at the zone-boundary point k = (−0.5, 0.5, 0.5) in the majority spin to the bottom of the conduction bands at Γ in the other. The least direct gap within one spin lies at Γ. Here k is in the reciprocal axes of the conventional cell."]}, "run_times": {"relaxation_and_ground_state": ["r²SCAN single point, 25 runs (spin-polarised): from 18 s (36 atoms, 18 k-points, light settings) to 3.3 min (36 atoms, 96 k-points) on 16 vCPUs (Intel Xeon), summing to 17 min.", "r²SCAN relaxation (36 atoms, 24 k-points, spin-polarised, 13 steps): 4.5 min on 16 vCPUs (Intel Xeon).", "r²SCAN single point with band energies, 4 runs (36 atoms, spin-polarised): from 55 s (18 k-points, bands at 21 k-points) to 3.6 min (96 k-points, bands at 108 k-points) on 16 vCPUs (Intel Xeon), summing to 8.8 min.", "r²SCAN+SOC single point with band energies, 2 runs (36 atoms, 18 k-points): 6.5 min (bands at 21 k-points) and 63 min (with a search for the band edges over many further k-points) on 16 vCPUs (Intel Xeon).", "Together these used 27 vCPU-hours."]}}